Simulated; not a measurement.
{"formula": "PoO2", "space_group": "Fm-3m", "property": "Bader charges", "method": {"name": "r²SCAN, with Bader's analysis of the density", "program": "our DFT code", "known_error": "In our tests on over 100 crystals, our DFT code's and VASP's mean charges of an element differed by 0.01 e in the median, and by about 0.3 e at most, in perchlorates, where our DFT code's match a calculation with all the electrons."}, "notes": ["A Bader charge is not an oxidation state: in a salt it's usually smaller, and in an alloy it also counts how the atoms share the space.", "Our own script averages the atoms' charges, and gives any maximum of the density on a bond between two like atoms of a non-metal or metalloid to those atoms.", "The values leave out spin–orbit coupling.", "The remaining notes are on the crystal's structure and ground state.", "A real form can lie above another if it is made at high pressure or temperature. DFT can also misrank two forms, as r²SCAN puts rutile above anatase, and hcp Co above bcc.", "Nearly all the compounds of Po from which the hull is built are copies of like elements' compounds, so a missing competing phase is likelier than usual.", "Without spin–orbit coupling, the gap in r²SCAN of a compound of Pb, Bi or Po can be far wider than the real one, as it is in PbTe and Bi₂Te₃.", "With spin–orbit coupling a gap in r²SCAN is usually too narrow, so it needn't be nearer the real one than the gap without."], "caution": "The crystal's structure or ground state is in some doubt; see the notes after the results.", "values": {"mean_charges_e": {"Po": 2.47, "O": -1.24}, "mean_basin_volumes_Å3": {"Po": 15.0, "O": 12.8}}, "structure": {"cell": {"a": 5.453}, "sites": [["Po", "4a", 0, 0, 0], ["O", "8c", 0.25, 0.25, 0.25]], "relaxed_in": "r²SCAN", "starting_structure": "a measured one from the Crystallography Open Database"}, "ground_state": {"method": "r²SCAN", "program": "our DFT code", "energy_above_hull_meV_per_atom": 73, "magnetic_order": "none"}, "notes_on_the_results": {"notes": ["The remaining notes are on the crystal's structure and ground state.", "Its volume ends 9% smaller than in the measured structure from which it began, which is beyond the usual error.", "The crystal lies 73 meV per atom above another structure of this formula, one built by analogy with a form of TeO₂, in space group Pbca."]}, "run_times": {"this_property": ["Our DFT code, r²SCAN single point with Bader charges (3 atoms, 1,024 k-points): 3 s on 4 vCPUs (AMD EPYC)."]}}